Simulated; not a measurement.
{"formula": "KTaS4", "space_group": "C2/c", "property": "spin–orbit splittings at the band edges", "method": {"name": "r²SCAN with spin–orbit coupling", "program": "dft", "known_error": "In our tests on 11 semiconductors with no atom heavier than tellurium, r²SCAN's split-off energies were typically 5% under the measured ones (in Carrier and Wei, arXiv:cond-mat/0403409), while its gaps are usually too narrow, and its spin splittings have had only one test against measurement (Sakano et al., arXiv:1205.3005)."}, "notes": ["The bands, and so the gap, were made self-consistent with spin–orbit coupling, with no atom moved.", "The crystal has an inversion, which with time reversal keeps every level twofold, so no band's spins are split.", "Coordinates of k are in the reciprocal axes of the conventional cell.", "The remaining notes are on the crystal's structure and ground state.", "The gap in r²SCAN+rVV10 is typically 20 to 30% too narrow, by our tests."], "structure": {"cell": {"a": 7.744, "b": 12.218, "c": 6.527, "beta": 92.62}, "sites": [["K", "4e", 0, 0.1339, 0.25], ["Ta", "4e", 0, 0.5603, 0.25], ["S", "8f", 0.1064, 0.2621, 0.6588], ["S", "8f", 0.2079, 0.4765, 0.0286]], "relaxed_in": "r²SCAN+rVV10", "starting_structure": "a calculated one from the Alexandria database"}, "values": {"r²SCAN_gap_without_the_coupling_eV": 1.14, "r²SCAN_gap_with_the_coupling_eV": 1.15, "valence_top_at": "near k = (0.46, 0, 0.32)", "conduction_bottom_at": "zone-boundary point k = (0, 1, 0)", "valence_spin_splitting_meV": 0, "valence_spin_splitting_coefficient_α_eV_Å": 0, "conduction_spin_splitting_meV": 0, "conduction_spin_splitting_coefficient_α_eV_Å": 0}, "ground_state": {"method": "r²SCAN+rVV10", "program": "dft", "energy_above_hull_meV_per_atom": 49, "magnetic_order": "none"}, "notes_on_the_results": {"notes": ["Without the coupling, neither edge is a threefold level that lies clear of the other bands, so no split-off energy is given."]}, "run_times": {"this_property": ["r²SCAN single point, 2 runs (12 atoms): 7 s (36 k-points) and 21 s (120 k-points) on 4 vCPUs (Intel Xeon).", "r²SCAN single point with band energies (12 atoms, 36 k-points, bands at 80 k-points): 17 s on 16 vCPUs (Intel Xeon).", "r²SCAN single point with band energies, 2 runs (12 atoms, 36 k-points): 11 s (bands at 16 k-points) and 14 s (bands at 15 k-points) on 4 vCPUs (Intel Xeon).", "r²SCAN+SOC single point with band energies (12 atoms, 36 k-points, with a search for the band edges over many further k-points): 6 s on 16 vCPUs (AMD EPYC).", "Together these used 9.7 vCPU-minutes."]}}